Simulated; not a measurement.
{"formula": "MnRu5", "space_group": "P-62m", "property": "magnetic moments under pressure", "method": {"name": "r²SCAN, from cells of slightly less and more volume with the shape and atoms relaxed, at 0 K", "program": "dft", "known_error": "In our tests of r²SCAN on three strongly magnetic metals, the net moment's fall with pressure was within 12% of the measured one in two of them, but three times too small in YFe₂, and in 29 crystals whose d ln m/d ln V was 1 or more, another meta-GGA found no magnetic order in half, and typically differed by a factor of two in the rest."}, "notes": ["The remaining notes are on the crystal's structure and ground state.", "A non-collinear magnetic order, of which none was calculated, may be lower.", "r²SCAN can give a metal moments that are too large, or that the real one lacks, and can choose the wrong order."], "caution": "The crystal's structure or ground state is in some doubt; see the notes after the results.", "structure": {"cell": {"a": 4.657, "c": 4.282}, "sites": [["Mn", "1a", 0, 0, 0], ["Ru", "2c", "1/3", "2/3", 0], ["Ru", "3g", 0.3329, 0, 0.5]], "relaxed_in": "r²SCAN", "starting_structure": "a calculated one from the Alexandria database"}, "values": {"log_moment_slope_with_log_volume": 2.25, "hydrostatic_bulk_modulus_GPa": 272}, "ground_state": {"method": "r²SCAN", "program": "dft", "energy_above_hull_meV_per_atom": 46, "magnetic_order": "antiferromagnetic"}, "notes_on_the_results": {"notes": ["With 2% less and more volume (steps of 0.02 in ln V), and the shape and atoms relaxed, in the same magnetic order, the pressure changes by +5.70 and −5.17 GPa, which is a bulk modulus of 272 GPa. Each 1% of volume changes a by 0.33% and c by 0.35%.", "The integral of the spin density's size, which is 0.81 μB per atom, changes by −4.51% when squeezed and by +4.47% when stretched, so d ln m/d ln V is 2.25.", "The remaining notes are on the crystal's structure and ground state.", "In its magnetic order, a distortion shifts atoms by up to 0.01 Å, which is averaged out in the structure that is given."]}, "run_times": {"this_property": ["r²SCAN relaxation in a fixed cell, 6 runs (12 atoms, 540 k-points, spin-polarised): from 27 s (3 steps) to 1.9 min (5 steps) on 16 vCPUs, summing to 5.2 min."]}}